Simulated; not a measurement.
{"formula": "La4NS3Cl3", "space_group": "P6_3mc", "property": "Raman spectrum", "method": {"name": "harmonic modes at Γ, from force constants, Born charges and Raman tensors by perturbation theory in r²SCAN, with Placzek's formula for a powder's areas at 532 nm and 300 K, off resonance", "program": "The DFT code, with our own scripts for the modes, their symmetries and their areas", "known_error": "In our tests on 40 insulators, half of 110 measured Raman lines were met within 1.4%, and nine in ten within 7%; the line of largest area was the one that is measured strongest in 8 of 10 crystals (whose spectra we took from memory), and no efficiency was set against a measured one."}, "notes": ["Strongest means of largest area. Widths aren't calculated, and a narrow line may stand taller.", "Only a few kinds of bond are examined in naming a mode's motion, so it may also stretch others.", "Stability away from Γ wasn't calculated.", "The remaining notes are on the crystal's structure and ground state.", "The gap in r²SCAN is typically 20 to 30% too narrow, by our tests."], "caution": "Some of these results are doubtful; see the notes after them.", "values": {"lines_allowed_by_symmetry": 28, "strongest_line_cm-1": 138, "strongest_line_percent_of_area": 13, "strongest_line_efficiency_1e-9_per_cm_per_sr": 160, "total_efficiency_1e-9_per_cm_per_sr": 1200, "lines": [{"frequency_cm-1": 45, "symmetry": "E2", "area_percent_of_strongest": null, "kinetic_energy_and_motion": "La 85%"}, {"frequency_cm-1": 73, "symmetry": "E1", "area_percent_of_strongest": 23, "kinetic_energy_and_motion": "La 49%, Cl 45%; stretches La–Cl"}, {"frequency_cm-1": 82, "symmetry": "E2", "area_percent_of_strongest": 1, "kinetic_energy_and_motion": "La 84%; shifts La₄N groups"}, {"frequency_cm-1": 84, "symmetry": "E1", "area_percent_of_strongest": 17, "kinetic_energy_and_motion": "La 52%, Cl 47%"}, {"frequency_cm-1": 86, "symmetry": "E2", "area_percent_of_strongest": "<1", "kinetic_energy_and_motion": "Cl 74%, La 25%"}, {"frequency_cm-1": 88, "symmetry": "E2", "area_percent_of_strongest": 3, "kinetic_energy_and_motion": "La 63%, Cl 35%"}, {"frequency_cm-1": 97, "symmetry": "E1", "area_percent_of_strongest": 9, "kinetic_energy_and_motion": "La 87%; bends La₄N groups"}, {"frequency_cm-1": 110, "symmetry": "A1", "area_percent_of_strongest": 3, "kinetic_energy_and_motion": "Cl 90%; stretches La–Cl"}, {"frequency_cm-1": 127, "symmetry": "E2", "area_percent_of_strongest": 6, "kinetic_energy_and_motion": "La 67%, S 20%; bends La₄N groups"}, {"frequency_cm-1": 131, "symmetry": "E1", "area_percent_of_strongest": 10, "kinetic_energy_and_motion": "La 92%; bends La₄N groups"}, {"frequency_cm-1": 138, "symmetry": "A1", "area_percent_of_strongest": 100, "kinetic_energy_and_motion": "La 83%, Cl 16%; bends La₄N groups"}, {"frequency_cm-1": 155, "symmetry": "E2", "area_percent_of_strongest": 29, "kinetic_energy_and_motion": "Cl 53%, La 26%, S 21%; stretches La–Cl"}, {"frequency_cm-1": 158, "symmetry": "E1", "area_percent_of_strongest": "<1", "kinetic_energy_and_motion": "Cl 80%, La 17%; stretches La–Cl"}, {"frequency_cm-1": 167, "symmetry": "A1", "area_percent_of_strongest": 44, "kinetic_energy_and_motion": "Cl 64%, La 31%; stretches La–Cl"}, {"frequency_cm-1": 180, "symmetry": "A1", "area_percent_of_strongest": 45, "kinetic_energy_and_motion": "S 82%; stretches La–S"}, {"frequency_cm-1": 180, "symmetry": "E1", "area_percent_of_strongest": 13, "kinetic_energy_and_motion": "S 50%, Cl 28%, La 22%; stretches La–S and La–Cl"}, {"frequency_cm-1": 181, "symmetry": "E2", "area_percent_of_strongest": 34, "kinetic_energy_and_motion": "S 77%; stretches La–S"}, {"frequency_cm-1": 197, "symmetry": "E2", "area_percent_of_strongest": 12, "kinetic_energy_and_motion": "S 50%, Cl 39%; stretches La–S and La–Cl"}, {"frequency_cm-1": 202, "symmetry": "E1", "area_percent_of_strongest": 59, "kinetic_energy_and_motion": "S 61%, Cl 35%; stretches La–S"}, {"frequency_cm-1": 210, "symmetry": "A1", "area_percent_of_strongest": 83, "kinetic_energy_and_motion": "La 89%; stretches La–N symmetrically"}, {"frequency_cm-1": 211, "symmetry": "E2", "area_percent_of_strongest": "<1", "kinetic_energy_and_motion": "S 56%, Cl 41%; stretches La–S and La–Cl"}, {"frequency_cm-1": 223, "symmetry": "E1", "area_percent_of_strongest": 27, "kinetic_energy_and_motion": "S 81%, Cl 15%; stretches La–S"}, {"frequency_cm-1": 227, "symmetry": "E2", "area_percent_of_strongest": 67, "kinetic_energy_and_motion": "S 49%, Cl 29%, La 19%; stretches La–S and La–Cl"}, {"frequency_cm-1": 228, "symmetry": "A1", "area_percent_of_strongest": 74, "kinetic_energy_and_motion": "S 93%; stretches La–S"}, {"frequency_cm-1": 252, "symmetry": "E1", "area_percent_of_strongest": 6, "kinetic_energy_and_motion": "S 75%, Cl 22%; stretches La–S"}, {"frequency_cm-1": 405, "symmetry": "A1", "area_percent_of_strongest": 51, "kinetic_energy_and_motion": "N 95%; stretches La–N antisymmetrically"}, {"frequency_cm-1": 464, "symmetry": "E1", "area_percent_of_strongest": 8, "kinetic_energy_and_motion": "N 91%; stretches La–N antisymmetrically"}, {"frequency_cm-1": 472, "symmetry": "E2", "area_percent_of_strongest": 41, "kinetic_energy_and_motion": "N 93%; stretches La–N antisymmetrically"}], "optical_modes_by_where_symmetry_allows_them": {"Raman": "11E2", "Raman and infrared": "7A1 + 10E1", "neither Raman nor infrared": "3A2 + 8B1 + 3B2"}, "mean_electronic_permittivity": 5.17}, "structure": {"cell": {"a": 9.456, "c": 7.032}, "sites": [["La", "2b", "1/3", "2/3", 0], ["La", "6c", 0.2011, 0.7989, 0.4583], ["N", "2b", "1/3", "2/3", 0.3443], ["S", "6c", 0.4685, 0.5315, 0.7392], ["Cl", "6c", 0.1312, 0.8688, 0.0673]], "relaxed_in": "r²SCAN", "starting_structure": "a calculated one from the Materials Project"}, "ground_state": {"method": "r²SCAN", "program": "dft", "energy_above_hull_meV_per_atom": 0, "magnetic_order": "none"}, "notes_on_the_results": {"notes": ["Its lines under 50 cm⁻¹ aren't counted among the strongest, in the shares or in the efficiencies. They lie close to the laser's own line, and their areas go nearly as the inverse square of an unsure frequency. As calculated, and in percent of the strongest line above 50 cm⁻¹, the area is 41 at 45 cm⁻¹.", "The line at 210 cm⁻¹ is 83% as strong as the strongest, so a small error could make them change places.", "In the vibration at 138 cm⁻¹, with the largest move of an atom taken as 0.1 Å, the first-order changes of length include −0.01 to +0.09 Å for La–N (2.31 to 2.42 Å long, and changing most at 2.42), −0.06 to +0.01 Å for La–S (2.88 to 3.25 Å long, and changing most at 2.88) and −0.03 to +0.03 Å for La–Cl (2.98 to 3.34 Å long, and changing most at 2.98).", "For the three strongest lines above 50 cm⁻¹, the sites with at least 15% of the kinetic energy are: La1 (65%), La2 (18%) and Cl (16%) in the A1 line at 138 cm⁻¹; La2 (86%) in the A1 line at 210 cm⁻¹; S (93%) in the A1 line at 228 cm⁻¹. An element's sites are numbered in the structure's order.", "Polar modes are given at their transverse frequencies, with only the Raman area that is scattered within about 15 cm⁻¹ of those. Their longitudinal and oblique waves scatter at other frequencies, up to 505 cm⁻¹, and are left out of the lines, the total and the shares."]}, "run_times": {"this_property": ["r²SCAN DFPT Γ-point phonons, permittivity and Born charges with their ground state (22 atoms, 36 k-points, further k-points of its own for the field's response): 93 s on 16 vCPUs (AMD EPYC).", "r²SCAN DFPT Raman tensors and χ⁽²⁾ with their ground state (22 atoms, 12 k-points, further k-points of its own for the field's response): 5.0 min on 16 vCPUs (Intel Xeon).", "Together these used 1.8 vCPU-hours."]}}